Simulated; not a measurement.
{"formula": "TmCoIn5", "space_group": "P4/mmm", "property": "Bader charges", "method": {"name": "r²SCAN, with Bader's analysis of the density", "program": "our DFT code", "known_error": "In our tests on ten compounds of lanthanides with 4f in the core, our DFT code's charge on the lanthanide was 0.03 to 0.08 e higher than VASP's, and no other element's differed by more."}, "notes": ["Sites are numbered by element in the order of the structure's list, and are given only where an element's atoms differ by 0.05 e or more.", "A Bader charge is not an oxidation state: in a salt it's usually smaller, and in an alloy it also counts how the atoms share the space.", "Our own script averages the atoms' charges, and gives any maximum of the density on a bond between two like atoms of a non-metal or metalloid to those atoms.", "Electrons between the atoms, as in an electride, count as an atom's unless the density has a maximum there.", "The remaining notes are on the crystal's structure and ground state.", "Tm is calculated as trivalent, with its 4f electrons held in the core, so their moment and levels are left out. Its PAW file is pslibrary's, regenerated with an added f projector that was set by agreement with VASP.", "r²SCAN puts the magnetic metals Cr, Fe and Co too low in energy beside many of their compounds, so one that has been made can seem unstable, most of all where that element is among its competing phases."], "values": {"mean_charges_e": {"Tm": 1.39, "Co": -0.49, "In": -0.18}, "charges_of_unlike_sites_e": {"In1": -0.53, "In2": -0.09}, "mean_basin_volumes_Å3": {"Tm": 16.9, "Co": 15.6, "In": 23.8}}, "structure": {"cell": {"a": 4.525, "c": 7.393}, "sites": [["Tm", "1a", 0, 0, 0], ["Co", "1b", 0, 0, 0.5], ["In", "1c", 0.5, 0.5, 0], ["In", "4i", 0, 0.5, 0.3058]], "relaxed_in": "r²SCAN", "starting_structure": "a calculated one from the Materials Project"}, "ground_state": {"method": "r²SCAN", "program": "our DFT code", "energy_above_hull_meV_per_atom": 1, "magnetic_order_without_4f_moments": "none"}, "run_times": {"this_property": ["Our DFT code, r²SCAN single point with Bader charges (7 atoms, 576 k-points): 32 s on 4 vCPUs (AMD EPYC)."]}}